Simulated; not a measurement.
{"property": "core-level binding energies and their shifts (XPS)", "surface": "α-cristobalite SiO₂(101) with 4.9 single silanols per nm²", "species": "What this step leaves on the surface.", "step": "Hydrogen abstraction by a radical, on α-cristobalite SiO₂(101) with 4.9 single silanols per nm²: first SiMe₂(NMe₂)₂ binds at O–H and loses NMe₂ as HNMe₂; and in this step the radical H takes a hydrogen from the grafted group's NMe₂", "equation": "O–SiMe₂(NMe₂)* + H → O–SiMe₂(NMeCH₂)* + H₂", "notation": "A star marks what is bound to the surface. The atoms before a grafted atom count the surface's hydrogens that its ligands have taken, and it may be bonded to more. Me is methyl and NMe₂ is dimethylamido.", "molecules": ["SiMe₂(NMe₂)₂, bis(dimethylamino)dimethylsilane", "H, hydrogen atom"], "structure_from": "r²SCAN+rVV10 in our DFT code relaxed it, after a search with a learned potential. In that functional the step's energy is -0.46 eV, where a negative one is downhill. That doesn't show that the step occurs, and the product may have lower forms.", "series": ["Core levels after a step on α-cristobalite SiO₂(101) with 4.9 single silanols per nm²: first a precursor of Si binds at O–H and loses NMe₂ as HNMe₂; and in this step the radical H takes a hydrogen from the grafted group's NMe₂, changing the rest of the precursor", "Core levels after a step on α-cristobalite SiO₂(101) with 4.9 single silanols per nm²: first SiMe₂(NMe₂)₂ binds at O–H and loses NMe₂ as HNMe₂; and in this step the radical H takes a hydrogen from the grafted group's L, changing which ligand L reacts", "Core levels after a step on α-cristobalite SiO₂(101) with 4.9 single silanols per nm²: first SiMe₂(NMe₂)₂ binds at O–H and loses NMe₂ as HNMe₂; and in this step the radical R takes a hydrogen from the grafted group's NMe₂, changing the radical R"], "slab": "The slab was cut from the bulk crystal, with two sheets of tetrahedra. Its lowest layers are held at the bulk's places, and their cut bonds are capped with H. Its top was annealed with the learned potential PET-MAD-S 1.6, and r²SCAN+rVV10 then chose among several forms. Here its cell has 64 O, 33 Si, 26 H, 4 C and N in all, on 1.63 nm², which makes 0.61 of the added species per nm².", "definition": "A binding energy is the energy that takes one electron out of that atom's core shell, with the other electrons relaxed and the nuclei held, as in the main line of an X-ray photoelectron spectrum (XPS). It counts from the clean face's vacuum level, with the substrate's own lines held where they are on the clean face, as spectra are aligned in practice. A measured spectrum counts from the sample's Fermi level, and so lies several eV lower, so it's the distances between the lines here, the substrate's included, that compare with one. A shift is this line less the other, so that a positive one is a higher binding energy. Its initial-state part is the change in the depth of the shell's Kohn–Sham level without a hole, and its final-state part is the rest, which is negative where the hole is better screened. Satellites, multiplets and vibrations are left out.", "method": "Plane-wave PAW DFT in VASP 6.6.1, in r²SCAN, HSE06 and PBEsol, all on that one structure, with a cutoff of 450 eV, real-space projectors, Gaussian smearing of 0.05 eV, the Γ point, and the Coulomb kernel cut off across the vacuum. The PAW files are O, Si_GW, H, C and N_GW. Each energy is the difference of two self-consistent total energies, with and without the hole (ΔSCF). The hole is spherical and has no spin, and the rest of the core is frozen. The runs are spin-polarised, with the total moment held at 1 μB. The electron leaves the slab. Our own classical correction turns the thin slab, with a hole in every cell, into a thick solid with one hole. It treats the hole as a charge in a layered dielectric (after Komsa and Pasquarello, Phys. Rev. Lett. 110, 095505, 2013), whose permittivity is the slab's own answer to a field in r²SCAN. With a hole the bands' fillings are held, with few or no empty bands, so VASP's warnings of too few bands and of their order are expected. The energy is minimised until a step gains under 3 meV, or for at most 21 steps (twice, if those still gain over 30), in PBEsol from the ground state's orbitals, and then in each other functional from the last one's. That aims at the state which grows out of the ground state, though where the hole pulls an empty level down, electrons can drift into it. Charges are Bader's, from critic2, and count the hole's own. They're only a rough guide to a shift, since a hole makes its atom's basin swell, and the border between two atoms of one element moves easily. So a species' gain of Bader electrons overstates what the hole draws from the slab, most of all where its atom is bonded to the surface. A bond here is a distance within about 0.4 Å of the sum of two covalent radii. For H that is 0.3 Å, so a line's fragment may be named without an H that bridges to the surface.", "scale": "The calculation gives only differences, so each functional is made to match one measured line of each element, which no shift depends on: Si 2p3/2 at 107.1 eV in SiH4 gas (our estimate from the 107.3 eV that Ozaki et al., 2016 give for Si 2p, which we take for the doublet's centre); N 1s at 405.52 eV in NH3 gas (as given by Jana and Herbert, 2023); C 1s at 290.84 eV in CH4 gas (as given by Wang and Chong, 2025); O 1s at 539.9 eV in H2O gas (as given by Ozaki et al., 2016).", "known_errors": "Our lab check was on OH, water and small molecules on oxides, half of them on TiO₂. r²SCAN missed 14 measured shifts between two lines of one element in one sample by 0.30 eV on average, or 11% of their mean size (HSE06 by 0.31 eV and PBEsol by 0.29 eV), and by 1.1 at most, and had the right sign in 14 of the 14 of 0.2 eV or more. It missed 4 distances between lines of unlike elements by 0.34 eV on average, or 0.16% (HSE06 by 0.26 eV and PBEsol by 0.53 eV), and by 0.5 at most. That met our own marks. It had no case like this one, with such a species on this sort of substrate, so these values' errors may be larger. On the molecules by which we chose the PAW files, r²SCAN's shifts differed on average from those of all-electron PySCF, whose whole core relaxes, by 0.18 eV for Si (7%; 6 molecules; 0.11 eV in the final-state part alone), 0.04 eV for N (1%; 8 molecules; 0.02 eV in the final-state part alone), 0.05 eV for C (1%; 10 molecules; 0.03 eV in the final-state part alone) and 0.03 eV for O (2%; 8 molecules; 0.05 eV in the final-state part alone). In tests on a few insulators and semiconductors, a line moved by 0.03 eV on average and 0.16 at most with the holes twice as far apart, at the same coverage (21 holes, in PBEsol); by 0.03 eV on average and 0.10 at most with a thicker slab (9 holes, in PBEsol); by 0.01 eV on average and 0.08 at most with a finer k-mesh (15 holes, in PBEsol); by 0.03 eV on average and 0.13 at most with a cutoff of 600 eV and exact projectors (9 holes, in r²SCAN). Between our thin slabs of one compound, the distance of the substrate's own lines from each other varies by up to about 0.4 eV (0.7 in SrTiO₃). No shift of a surface species from a free molecule was checked against measurements, and such a one also has the error of the face's vacuum level. The lines are for this coverage, and include the field of the species in the other cells. In three PBEsol tests outside metals, a quarter of the coverage moved a line by 0.14 to 0.37 eV, or 14 to 27% of the species' change to the vacuum level. A line also depends on its structure: bonds 0.02 Å shorter moved one molecule's Hf 4f by 0.22 eV.", "substrate": {"about": "Its own lines are of a hole on one atom near the clean slab's middle, which is only 4 Å under its outermost atoms, moved by their initial-state shifts to the mean of that element's atoms there.", "binding_energy_eV": {"Si 2p3/2": {"r²SCAN": 108.64, "HSE06": 108.69, "PBEsol": 108.4}, "O 1s": {"r²SCAN": 537.97, "HSE06": 537.95, "PBEsol": 537.94}}, "electronic_permittivity_in_the_slab's_middle_in_r²SCAN": 2.2, "change_of_the_vacuum_level_from_the_clean_face's_in_r²SCAN_eV": -0.38}, "lines": [{"line": "Si 2p3/2", "atom": "Si1", "which_is": "Si in C4H11NSi, bonded to N and 2 C, and to O of the surface", "atoms_like_it_with_itself": 1, "bond_lengths_ang": {"N": [1.77], "C": [1.85, 1.85], "surface O": [1.64]}, "height_over_the_clean_face's_outermost_heavy_atom_ang": 1.6, "binding_energy_eV": {"r²SCAN": 107.03, "HSE06": 107.07, "PBEsol": 106.97}, "shifts": [{"from": "the substrate's own line", "eV": {"r²SCAN": -1.62, "HSE06": -1.62, "PBEsol": -1.44}, "initial-state_part_in_r²SCAN_eV": -1.32, "final-state_part_in_r²SCAN_eV": -0.3}, {"from": "free SiMe2(NMe2)2's Si bonded to 2 N and 2 C", "eV": {"r²SCAN": 1.09, "HSE06": 1.1, "PBEsol": 1.06}, "initial-state_part_in_r²SCAN_eV": 1.51, "final-state_part_in_r²SCAN_eV": -0.42}], "in_r²SCAN": {"bader_charge_without_and_with_the_hole_e": [2.97, 2.47], "species'_gain_of_bader_electrons_with_the_hole": 0.2, "correction_for_the_hole's_images_already_included_eV": 2.25}}, {"line": "N 1s", "atom": "N2", "which_is": "N in C4H11NSi, bonded to 2 C and Si", "atoms_like_it_with_itself": 1, "bond_lengths_ang": {"C": [1.4, 1.47], "Si": [1.77]}, "hydrogen_bonds": ["accepted from O, 1.78 Å from the H"], "height_over_the_clean_face's_outermost_heavy_atom_ang": 1.8, "binding_energy_eV": {"r²SCAN": 404.75, "HSE06": 404.82, "PBEsol": 404.96}, "shifts": [{"from": "free SiMe2(NMe2)2's N bonded to 2 C and Si", "eV": {"r²SCAN": 1.1, "HSE06": 1.14, "PBEsol": 1.15}, "initial-state_part_in_r²SCAN_eV": 1.78, "final-state_part_in_r²SCAN_eV": -0.68}], "in_r²SCAN": {"bader_charge_without_and_with_the_hole_e": [-1.55, -1.35], "species'_gain_of_bader_electrons_with_the_hole": 0.11, "correction_for_the_hole's_images_already_included_eV": 2.27}}, {"line": "C 1s", "atom": "C3", "which_is": "C in C4H11NSi, bonded to 3 H and N", "atoms_like_it_with_itself": 1, "bond_lengths_ang": {"H": [1.09, 1.09, 1.09], "N": [1.47]}, "height_over_the_clean_face's_outermost_heavy_atom_ang": 1.7, "binding_energy_eV": {"r²SCAN": 291.25, "HSE06": 291.28, "PBEsol": 291.22}, "shifts": [{"from": "free SiMe2(NMe2)2's C bonded to 3 H and N", "eV": {"r²SCAN": 0.21, "HSE06": 0.23, "PBEsol": 0.2}, "initial-state_part_in_r²SCAN_eV": 0.81, "final-state_part_in_r²SCAN_eV": -0.6}], "in_r²SCAN": {"bader_charge_without_and_with_the_hole_e": [0.34, -0.77], "species'_gain_of_bader_electrons_with_the_hole": 0.07, "correction_for_the_hole's_images_already_included_eV": 2.25}}, {"line": "C 1s", "atom": "C4", "which_is": "C in C4H11NSi, bonded to 3 H and Si", "atoms_like_it_with_itself": 2, "bond_lengths_ang": {"H": [1.09, 1.09, 1.09], "Si": [1.85]}, "height_over_the_clean_face's_outermost_heavy_atom_ang": 2.7, "binding_energy_eV": {"r²SCAN": 289.95, "HSE06": 289.97, "PBEsol": 289.98}, "shifts": [{"from": "free SiMe2(NMe2)2's C bonded to 3 H and Si", "eV": {"r²SCAN": 0.37, "HSE06": 0.38, "PBEsol": 0.35}, "initial-state_part_in_r²SCAN_eV": 0.78, "final-state_part_in_r²SCAN_eV": -0.41}], "in_r²SCAN": {"bader_charge_without_and_with_the_hole_e": [-0.79, -1.42], "species'_gain_of_bader_electrons_with_the_hole": 0.08, "correction_for_the_hole's_images_already_included_eV": 2.33}}, {"line": "C 1s", "atom": "C5", "which_is": "C in C4H11NSi, bonded to 2 H and N", "atoms_like_it_with_itself": 1, "bond_lengths_ang": {"H": [1.08, 1.08], "N": [1.4]}, "height_over_the_clean_face's_outermost_heavy_atom_ang": 2.7, "doubt": "The atom has a moment, so its measured line is split by the hole's spin, and this is only about the mean of those parts.", "binding_energy_eV": {"r²SCAN": 290.58, "HSE06": 290.61, "PBEsol": 290.48}, "shifts": [{"from": "free SiMe2(NMe2)2's C bonded to 3 H and N", "eV": {"r²SCAN": -0.45, "HSE06": -0.43, "PBEsol": -0.54}, "initial-state_part_in_r²SCAN_eV": 0.56, "final-state_part_in_r²SCAN_eV": -1.01}], "in_r²SCAN": {"bader_charge_without_and_with_the_hole_e": [0.28, -0.65], "species'_gain_of_bader_electrons_with_the_hole": 0.11, "moment_without_and_with_the_hole_muB": [0.4, 0.3], "correction_for_the_hole's_images_already_included_eV": 2.29}}, {"line": "O 1s", "atom": "O6", "which_is": "surface O bonded to Si, and to Si of the species", "atoms_like_it_with_itself": 1, "bond_lengths_ang": {"Si": [1.61], "species Si": [1.64]}, "height_over_the_clean_face's_outermost_heavy_atom_ang": 0.0, "binding_energy_eV": {"r²SCAN": 537.66, "HSE06": 537.62, "PBEsol": 537.67}, "shifts": [{"from": "the substrate's own line", "eV": {"r²SCAN": -0.31, "HSE06": -0.34, "PBEsol": -0.27}, "initial-state_part_in_r²SCAN_eV": -0.25, "final-state_part_in_r²SCAN_eV": -0.06}], "in_r²SCAN": {"bader_charge_without_and_with_the_hole_e": [-1.63, -0.91], "correction_for_the_hole's_images_already_included_eV": 2.12}}], "agreement_of_the_functionals": {"shifts_whose_sign_they_agree_on": 7, "shifts_whose_sign_they_disagree_on": 0, "their_mean_span": "0.07 eV, or 10% of the shifts' mean size"}, "clean_face's_top_atoms'_binding_energies_in_r²SCAN_eV": ["O bonded to H and Si, 0.3 Å deep: 538.52", "Si bonded to 4 O, 1.4 Å deep: 108.74", "O bonded to 2 Si, 1.3 Å deep: 538.13", "Si bonded to 4 O, 1.8 Å deep: 108.64", "O bonded to 2 Si, 1.9 Å deep: 538.04", "Si bonded to 4 O, 2.3 Å deep: 108.73", "O bonded to 2 Si, 2.9 Å deep: 537.98", "Si bonded to 4 O, 2.9 Å deep: 108.63"], "structure": {"about": "In Å, with z along the outward normal. The atoms with lines are numbered, and the rest of the species and the slab's nearest atoms follow.", "cell_ang": [[12.857, 0.0, 0.0], [-2.052, 12.692, 0.0], [0.0, 0.0, 22.0]], "atoms": ["Si1 0.00 0.00 0.00", "N2 -1.56 -0.81 0.22", "C3 -1.54 -2.28 0.15", "C4 1.27 -0.76 1.11", "C5 -2.46 -0.29 1.14", "O6 0.45 -0.31 -1.55", "C -0.22 1.82 0.24", "H -0.40 2.08 1.29", "H 0.69 2.33 -0.07", "H -1.05 2.22 -0.35", "H 2.24 -0.27 0.98", "H 1.41 -1.82 0.88", "H 0.98 -0.67 2.16", "H -2.52 0.79 1.24", "H -3.28 -0.91 1.46", "H -0.84 -2.61 -0.63", "H -2.54 -2.65 -0.11", "H -1.24 -2.72 1.10", "Si 0.63 0.40 -2.97", "H -2.51 -0.57 -1.27", "O 0.77 -3.85 -1.82", "O 0.85 -0.73 -4.11", "O -0.73 1.22 -3.33", "O 1.87 1.44 -2.91", "H -3.29 1.74 -1.63", "O -3.42 2.70 -1.60", "O -3.16 -0.38 -1.99", "H 1.68 -3.68 -1.56", "O -2.40 -2.60 -3.34", "O -1.85 4.48 -2.91", "Si 0.54 -4.43 -3.32", "O 3.03 -1.91 -3.34", "Si -3.12 3.48 -3.00"]}, "run_times": ["the ground state of a slab in VASP, in PBEsol and then r²SCAN and then HSE06, with its answer to a field (128 atoms): 2,537 s on 16 vCPUs (Intel Xeon).", "a core hole of a slab in VASP, in PBEsol and then r²SCAN and then HSE06, 6 runs (128 atoms): 937 to 1,566 s each on 16 vCPUs (AMD EPYC)."]}